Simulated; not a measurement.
{"property": "XPS core-level shifts at a defect", "host": "β-Si₃N₄", "formula": "Si3N4", "space_group": "P6_3/m", "defect": "Hf on a site of Si next to a vacancy of N", "symbol": "Hf_Si–v_N(+1)", "charge": 1, "series": ["Core-level shifts of Hf in β-Si₃N₄", "Core-level shifts of the host's atoms around a guest on a site of Si next to a vacancy of N in β-Si₃N₄"], "method": "Every value is calculated by DFT, and not measured, in the plane-wave PAW program VASP 6.6.1. The cell has 168 sites, on a lattice from r²SCAN in our DFT code, with one mean-value k-point, a cutoff of 410 eV and the PAW files Hf_sv_GW, N and Si_GW. The start is the lowest state of this charge in an earlier search of many sites, shapes and spins, in r²SCAN and HSE06. Its relaxation is in the meta-GGA r²SCAN, as a closed shell. That state's bonds, charges and core levels are used to choose at most three atoms, within 5.5 Å of the defect. On that structure, r²SCAN, the screened hybrid HSE06 and the GGA PBEsol give each one's binding energy as the difference of two total energies (ΔSCF), without and with a whole core hole. Its electron leaves the cell, the valence electrons relax, and the atoms and the other core electrons are held. The hole has no spin, and there is no spin–orbit coupling. Such an energy holds a constant of the PAW file, so only its shift is given, from a reference in the same supercell. Our own code aligns each cell with the perfect one by its far atoms' core levels, and takes out the potential of a charged defect's images, as Kumagai and Oba's point charges (Phys. Rev. B 89, 195205) in the crystal's calculated static permittivity. Bader charges are from critic2, with the smooth valence density summed in the whole density's basins, so they can differ from all-electron ones. The warm-ups start from neutral atoms' density, which in a charged cell draws a harmless warning from VASP's mixer (BRMIX).", "definitions": "A positive shift is to a higher binding energy. It's that between two peaks of one sample, with one Fermi level, in the limit of few defects. A defect that moves the Fermi level also moves all the peaks together, which isn't counted. A charged defect's own potential is counted, with no screening by free carriers or by a nearby defect of the other sign. The initial-state part is from the Kohn–Sham core level in the ground state, and the screening part is the rest, which is negative where the electrons screen the hole better than at the reference. The final state is the one that an SCF with a closed shell reached, and there are no satellites, widths or intensities. Few atoms lie beside a dilute defect, so a shift doesn't show that its peak could be seen. A small v is a vacancy.", "lab_check": "This method missed its lab check, whose mark was a mean miss of 25%. On 36 shifts of a host's atom with one or two known bonds changed, r²SCAN's mean miss was 0.63 eV, or 56% of the measured shifts' mean size (59% in HSE06 and 52% in PBEsol). Of the 34 that were measured at 0.3 eV or more, it gave 33 the right sign and 1 almost no shift, but it gave the smaller shift of Si–H in silicon the wrong sign. All are lines of O, C, Si, Ge or As, so no metal's line was checked, and none was measured at a lone defect in a bulk crystal. They are of the same bond at a surface, at an interface or in a film, where its strain, screening and charge differ. Our shift was too large in 13 of the 14 where our defect was charged (mostly O–H), and too small in 15 of the 22 where it was neutral. On 6 shifts between two forms of a guest, mostly in heavily doped or implanted samples, r²SCAN's mean miss was 2.55 eV (89%), with every sign right. Most of that miss is from two shifts in SiO₂ between forms of opposite charge, which it made about 2.5 times too large.", "known_error": "In our tests in r²SCAN, a cell about twice as large moved 35 shifts at 16 charged defects by a mean 0.02 eV (1.5% of their mean size) and at most 0.08, and 12 shifts at 6 neutral ones by a mean 0.04 eV (6%) and at most 0.15, at a deep defect in silicon. A cutoff of 600 eV with harder PAW files for the light elements moved 20 shifts by a mean 0.01 eV (0.7%). Like atoms' core levels in the perfect cells differ by up to 0.04 eV, and mostly by under 0.01, so a shift of under 0.1 eV means little. Searching 61 defects again, with three times the random moves, found a lower state at 7 of their 183 stable charges (4%).", "notes": ["Any electrons in the empty site are counted in its neighbours' Bader charges, and can be shared out unevenly among like atoms, so only their sum is reliable.", "In our tests on a few gas molecules, this PAW file for Hf, with its frozen core, made Hf 4f shifts from the HfO₂ molecule's line about 0.3 eV (19%) larger than all-electron ΔSCF's in PySCF.", "In our tests on a few gas molecules, the frozen core of this PAW file for Si made Si 2p shifts about 10% larger than all-electron ΔSCF's in PySCF with bonds to F or Cl, and about 20% with bonds to O."], "lines": [{"line": "Hf 4f", "atom": "Hf1", "which": "the defect's own Hf", "neighbours_in_r²SCAN": "4 N at 1.98 to 2.67 Å", "Bader_charge_in_r²SCAN_e": 2.18, "against": "the line of Hf_Si(0) in the same crystal", "shift_eV": {"r²SCAN": 1.08, "HSE06": 1.13, "PBEsol": 1.04}, "agreement_between_methods": "The three methods agree on the sign. They span 0.09 eV, or 8% of their mean size.", "parts_in_r²SCAN_eV": {"initial_state": 1.33, "screening": -0.25}, "alignment_and_images_included_in_r²SCAN_eV": 0.37, "reference_sites_in_r²SCAN": [{"neighbours": "5 N at 1.98 to 2.85 Å", "Bader_charge_e": 2.3}]}, {"line": "N 1s", "atom": "N4", "which": "the N whose bonds the defect changes most, or one of several such, which is on or near a site of its own, 2.0 Å from the nearest part of the defect", "neighbours_in_r²SCAN": "2 Si at 1.70 to 1.71 Å and 1 Hf at 1.98 Å", "Bader_charge_in_r²SCAN_e": -2.08, "against": "the line of N on the same kind of site in the perfect crystal", "shift_eV": {"r²SCAN": -0.23, "HSE06": -0.2, "PBEsol": -0.18}, "shift_from_the_mean_line_of_all_its_sites_eV": {"r²SCAN": -0.13, "HSE06": -0.1, "PBEsol": -0.09}, "agreement_between_methods": "The three methods agree on the sign. They span 0.05 eV, or 25% of their mean size.", "parts_in_r²SCAN_eV": {"initial_state": 0.04, "screening": -0.27}, "alignment_and_images_included_in_r²SCAN_eV": 0.43, "reference_sites_in_r²SCAN": [{"is_this_atom's": true, "share": 0.75, "neighbours": "3 Si at 1.73 to 1.74 Å", "Bader_charge_e": -2.31, "shift_from_the_mean_eV": 0.1}, {"share": 0.25, "neighbours": "3 Si at 1.73 Å", "Bader_charge_e": -2.31, "shift_from_the_mean_eV": -0.3}]}, {"line": "Si 2p", "atom": "Si2", "which": "the Si whose bonds the defect changes most, or one of several such, which is on or near a site of its own, 1.8 Å from the nearest part of the defect", "neighbours_in_r²SCAN": "3 N at 1.71 to 1.78 Å", "Bader_charge_in_r²SCAN_e": 2.3, "against": "the line of Si in the perfect crystal", "shift_eV": {"r²SCAN": 0.34, "HSE06": 0.46, "PBEsol": 0.36}, "agreement_between_methods": "The three methods agree on the sign. They span 0.12 eV, or 31% of their mean size.", "parts_in_r²SCAN_eV": {"initial_state": 0.94, "screening": -0.6}, "alignment_and_images_included_in_r²SCAN_eV": 0.43, "reference_sites_in_r²SCAN": [{"neighbours": "4 N at 1.73 to 1.74 Å", "Bader_charge_e": 3.08}]}], "structure_in_r²SCAN": {"shape": "One Hf lies 0.31 Å from a 4-fold site of Si, with 4 N at 1.98 to 2.67 Å. A 3-fold site of N is empty, 1.46 Å from the Hf. The empty site of N is of kind 2 of 2, which has 3 Si at 1.73 Å in the perfect crystal.", "largest_force_eV_per_Å": 0.03, "triplet_above_the_closed_shell_at_this_structure_and_k_point_eV": 2.09, "nearest_and_most_shifted_atoms": {"columns": "atom, x, y and z (Å from the defect's middle), Bader charge (e), and initial-state shift (eV; Hf 4f, N 1s and Si 2p) from its own site in the perfect crystal, or for one of the defect's own atoms from its reference", "rows": ["Hf1 -0.157 -0.714 0.000 +2.18 +1.33", "Si2 -1.164 1.882 -0.003 +2.30 +0.94", "Si3 1.769 1.487 0.003 +2.35 +0.81", "N4 -0.957 -1.550 -1.612 -2.08 +0.04", "N5 -0.958 -1.549 1.611 -2.08 +0.04", "N6 1.604 -1.695 0.000 -2.09 +0.24", "N7 -2.449 0.650 -0.003 -2.27 +1.49", "N8 0.146 0.688 2.781 -2.30 +0.98", "N9 0.145 0.688 -2.783 -2.30 +0.98", "N10 2.569 0.962 -1.435 -2.29 +0.77", "N11 2.570 0.963 1.440 -2.29 +0.77", "N12 1.565 3.179 0.005 -2.31 +0.67", "N13 -1.246 2.746 1.466 -2.30 +0.78", "N14 -1.247 2.746 -1.472 -2.30 +0.78", "Si15 -0.065 -1.047 2.970 +3.09 +0.36", "Si16 -0.066 -1.048 -2.971 +3.09 +0.36"]}, "references": {"Hf_Si(0)": "One Hf lies on a 4-fold site of Si, with 5 N at 1.98 to 2.85 Å."}, "primitive_cell_Å": ["0.0000 0.0000 -2.9061", "3.8027 -6.5865 0.0000", "-7.6055 0.0000 0.0000"], "supercell_matrix": [[0, 2, 1], [0, 1, -1], [-4, -1, 0]], "nearest_image_Å": 13.2}, "run_times": ["r²SCAN relaxation in VASP, with core levels and a triplet's single point, 2 runs (167 to 168 atoms): 580 to 699 s each on 16 vCPUs (AMD EPYC).", "r²SCAN relaxation of the perfect cell in VASP, with core levels and Bader charges (168 atoms): 447 s on 16 vCPUs (AMD EPYC).", "r²SCAN single point in VASP, and its Bader charges in critic2, 3 runs (167 to 168 atoms): 209 to 265 s each on 16 vCPUs (AMD EPYC).", "r²SCAN single points without a core hole and with each, in VASP, from a semilocal warm-up, 4 runs (167 to 168 atoms): 382 to 1,495 s each on 16 vCPUs (AMD EPYC).", "HSE06 single point without a core hole, in VASP, from a semilocal warm-up, 3 runs (167 to 168 atoms): 684 to 1,294 s each on 16 vCPUs (AMD EPYC, Intel Xeon).", "HSE06 single point with a core hole, in VASP, from a semilocal warm-up, 7 runs (167 to 168 atoms): 734 to 1,071 s each on 16 vCPUs (AMD EPYC, Intel Xeon).", "PBEsol single points without a core hole and with each, in VASP, from a semilocal warm-up, 4 runs (167 to 168 atoms): 148 to 438 s each on 16 vCPUs (AMD EPYC, Intel Xeon).", "PBEsol single point without a core hole, in VASP, from a semilocal warm-up (168 atoms): 168 s on 16 vCPUs (AMD EPYC)."]}